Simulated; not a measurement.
{"formula": "Lu2O3", "space_group": "P-3m1", "property": "electric field gradients and quadrupole couplings", "method": {"name": "r²SCAN", "program": "dft", "known_error": "In our tests on 74 crystals, 83 quadrupole couplings of various elements lay typically 10% from the measured ones, and within 25% four times in five, though small ones can be far off."}, "notes": ["The gradients are for atoms at rest. Vzz is the tensor's principal value of largest size. A coupling is the size of eQVzz/h, for the isotope's tabulated quadrupole moment Q (Stone, IAEA, INDC(NDS)-0833, 2021). A site's number counts its element's sites in the structure's order.", "Spin–orbit coupling is left out, which can move the gradients at and beside Lu. In our tests it moved some heavy elements' by next to nothing, and Bi's in Bi₂Se₃ by over half.", "The remaining notes are on the crystal's structure and ground state.", "The gap in r²SCAN is typically 20 to 30% too narrow, by our tests."], "caution": "The crystal's structure or ground state is in some doubt; see the notes after the results.", "values": {"sites": {"Lu": {"Vzz_1e21_V_per_m2": 19.2, "asymmetry": 0.0, "isotope": "175Lu", "quadrupole_coupling_size_MHz": 1624, "highest_NQR_line_MHz": 348}, "O1": {"Vzz_1e21_V_per_m2": -2.23, "asymmetry": 0.0, "Vzz_axis": "along c", "isotope": "17O", "quadrupole_coupling_size_MHz": 1.38, "highest_NQR_line_MHz": 0.415}, "O2": {"Vzz_1e21_V_per_m2": 0.103, "asymmetry": 0.0, "Vzz_axis": "along c (towards a neighbouring Lu)", "isotope": "17O", "quadrupole_coupling_size_MHz": 0.064, "highest_NQR_line_MHz": 0.019}}}, "structure": {"cell": {"a": 3.566, "c": 5.756}, "sites": [["Lu", "2d", "1/3", "2/3", 0.2494], ["O", "1a", 0, 0, 0], ["O", "2d", "1/3", "2/3", 0.6461]], "relaxed_in": "r²SCAN", "starting_structure": "a calculated one from the Materials Project"}, "ground_state": {"method": "r²SCAN", "program": "dft", "energy_above_hull_meV_per_atom": 81, "magnetic_order": "none"}, "notes_on_the_results": {"notes": ["By Löwdin's projections, O1's p orbital along the axis of Vzz holds 1.70 electrons, and the two across it 1.67 each on average; O2's p orbital along the axis of Vzz holds 1.66 electrons, and the two across it 1.66 each on average. These counts move charge from anions to cations, so they compare only between sites with like neighbours, and to about 0.03 electron. In our tests an imbalance of under 0.2 electron followed the gradient poorly.", "The remaining notes are on the crystal's structure and ground state.", "The crystal lies 81 meV per atom above another structure of this formula, a measured one (COD 1537844) in space group Ia-3."]}, "run_times": {"this_property": ["r²SCAN single point with electric field gradients (5 atoms, 756 k-points): 7 s on 4 vCPUs (AMD EPYC).", "r²SCAN single point (5 atoms, 756 k-points): 7 s on 4 vCPUs (AMD EPYC).", "Together these used 56 vCPU-seconds."]}}